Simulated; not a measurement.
{"formula": "Cu2Si2AsP3", "space_group": "C2", "property": "lattice thermal conductivity", "of": {"temperature_K": 300}, "method": {"name": "the phonons' Boltzmann equation with three-phonon, four-phonon and isotope scattering but none by electrons, and wave-like tunnelling between branches, on forces from r²SCAN", "program": "The DFT code, phono3py 4.13 and FourPhonon 1.3, with our own scripts for the force constants", "known_error": "In our test on six metals, against the lattice's part in published calculations that have the electrons' scattering, three came within 15% and three were about 2 to 4 times too high, and four carbides and nitrides that we checked for their high values were 4 to 9 times too high."}, "notes": ["As and P are ordered here on sites with like surroundings, over which a real sample may mix them at random. The conductivity is the ordered model's. Scattering by disorder is left out, so the disordered alloy's may be several times lower, above all where it mixes unlike masses.", "The conductivity is a mean over directions, for the perfect lattice as it is at 0 K, whether or not that survives to this temperature.", "The force constants were fitted to the forces in 178 randomly displaced supercells, without the long-range forces of Born charges, which need a gap.", "In r²SCAN the crystal has no gap, or one of under 0.1 eV. Heat that electrons carry, which is most of a good metal's, is left out, and so is their scattering of phonons. In our test, InAs, InSb and black phosphorus, whose calculated gaps are under 0.1 eV, came within 13% of their measured conductivities. Cu, TiC and θ-TaN came within 15% of the lattice's part in published calculations that have that scattering, but W was 4 times as high. Al was about 2 to 3.5 times as high as published even without it. TiN, HfN, TaC and NbC, which were checked for their high values, were 4 to 9 times as high as published lattice parts.", "The strongest bonds set the cubic forces' share, which says little of a loosely held atom.", "The carriers' medians are weighted by the heat that each mode carries, and that of the free path needn't be the product of the other two. These medians follow whichever modes still carry the heat, so more scattering can raise them.", "Branches are counted from the lowest at each wavevector.", "The phonons' mesh has 1,430 wavevectors, and a listed mode's share of the heat is that of all its equivalent wavevectors together. The modes nearest Γ also stand for the longer waves that the mesh misses, so their shares, and those of the lowest frequencies, depend on the mesh.", "Tunnelling between branches is in the conductivity, and is left out of the shares of the heat and of the medians.", "The grains' walls are taken to scatter every phonon. The values by axis within one grain include tunnelling.", "An element's sites are numbered in the order in which the structure lists them.", "The heat capacity and the diffusivity too are the vibrations' alone.", "The supercells' electrons are smeared by 0.2 eV, which weakens any anomaly that comes from the Fermi surface.", "Wavevectors q are in the reciprocal axes of the conventional cell."], "caution": "Some of these results are doubtful; see the notes after them.", "values": {"conductivity_W_per_m_K": 11, "conductivity_by_axis_W_per_m_K": {"a": 12, "b": 8.2, "c": 12}, "isotopically_pure_conductivity_W_per_m_K": 11, "conductivity_in_100_nm_grains_W_per_m_K": 5.3, "conductivity_by_axis_within_one_100_nm_grain_W_per_m_K": {"a": 5.8, "b": 4.2, "c": 5.7}, "frequency_below_which_heat_is_carried_in_100_nm_grains_cm-1": {"50%": 68, "90%": 152}, "percent_of_heat_by_the_lowest_three_branches_in_100_nm_grains": 72, "lattice_thermal_diffusivity_mm2_per_s": 5.5, "isochoric_heat_capacity_MJ_per_m3_K": 1.96, "heat_carriers": {"median_free_path_nm": 100, "median_speed_km_per_s": 3.0, "median_lifetime_ps": 31, "percent_of_heat_capacity_that_carries_half_the_heat": 0.74}, "frequency_below_which_heat_is_carried_cm-1": {"50%": 50, "90%": 113}, "percent_of_heat_by_frequency_cm-1": {"0 to 20": 8, "20 to 40": 26, "40 to 60": 25, "60 to 80": 21, "80 to 100": 6, "100 to 120": 4, "120 to 140": 3, "140 to 160": 2, "over 160": 5}, "percent_of_heat_by_branch": {"1": 26, "2": 37, "3": 22, "4": 3, "5": 2, "6": 2, "7 to 24": 8}, "modes_that_carry_the_most_heat": [{"branch": 3, "at": "q = (0, 0, 1/11)", "equivalent_wavevectors": 2, "frequency_cm-1": 39, "speed_km_per_s": 6.2, "lifetime_ps": 91, "percent_of_heat": 2.5}, {"branch": 2, "at": "q = (1/5, 0, 0)", "equivalent_wavevectors": 2, "frequency_cm-1": 24, "speed_km_per_s": 3.7, "lifetime_ps": 250, "percent_of_heat": 2.5}, {"branch": 2, "at": "q = (1/5, 1/13, 0)", "equivalent_wavevectors": 4, "frequency_cm-1": 29, "speed_km_per_s": 3.5, "lifetime_ps": 160, "percent_of_heat": 2.4}, {"branch": 3, "at": "q = (1/5, 0, 0)", "equivalent_wavevectors": 2, "frequency_cm-1": 37, "speed_km_per_s": 5.6, "lifetime_ps": 95, "percent_of_heat": 2.2}, {"branch": 2, "at": "q = (0, 1/13, 0)", "equivalent_wavevectors": 2, "frequency_cm-1": 18, "speed_km_per_s": 3.4, "lifetime_ps": 330, "percent_of_heat": 2.2}, {"branch": 3, "at": "q = (0, 1/13, 1/11)", "equivalent_wavevectors": 4, "frequency_cm-1": 50, "speed_km_per_s": 6.0, "lifetime_ps": 49, "percent_of_heat": 2.0}, {"branch": 3, "at": "q = (1/5, 1/13, −1/11)", "equivalent_wavevectors": 4, "frequency_cm-1": 51, "speed_km_per_s": 5.8, "lifetime_ps": 45, "percent_of_heat": 1.8}, {"branch": 3, "at": "q = (0, 1/13, 0)", "equivalent_wavevectors": 2, "frequency_cm-1": 25, "speed_km_per_s": 5.0, "lifetime_ps": 120, "percent_of_heat": 1.8}], "heat_capacity_weighted_anharmonic_linewidth_percent_of_frequency": 0.99, "cubic_forces_at_classical_thermal_displacements_percent_of_harmonic": 20, "four_phonon_percent_of_heat_carrying_phonons_scattering": 7, "tunnelling_percent_of_conductivity": 1}, "structure": {"cell": {"a": 11.664, "b": 5.186, "c": 5.449, "beta": 117.41}, "sites": [["Cu", "4c", 0.1345, 0, 0.8729], ["Si", "4c", 0.1252, 0.4818, 0.3816], ["As", "2a", 0, 0.7518, 0], ["P", "2b", 0, 0.2301, 0.5], ["P", "4c", 0.2494, 0.2357, 0.2558]], "relaxed_in": "r²SCAN", "starting_structure": "a calculated one from the Open Quantum Materials Database"}, "ground_state": {"method": "r²SCAN", "program": "dft", "energy_above_hull_meV_per_atom": 67, "magnetic_order": "none"}, "notes_on_the_results": {"notes": ["Its phonons live so long that scattering by electrons, which is left out, may well dominate. So the conductivity may be several times too high, and fall too fast with temperature.", "The conductivity would be 8% higher without four-phonon scattering, and 1% lower in the relaxation-time approximation.", "Our own correction for the longest sound waves, which phono3py's mesh samples poorly, gives 13% of the conductivity.", "By the fitted force constants, the lowest optical mode at Γ is 90 cm⁻¹, with 64% of its kinetic energy on Cu, 18% on P (12% on P2) and 13% on As; and the lowest mode of the waves that double the cell, at q = (1/2, 1/2, 0), is 56 cm⁻¹, with 29% of its kinetic energy on As, 25% on P (15% on P2), 24% on Cu and 22% on Si. A mode can be low because its atoms are heavy, so these shares needn't show which atom is held most loosely.", "A separate calculation of its harmonic spectrum, by frozen waves, found no imaginary mode at its own wavevectors."]}, "run_times": {"this_property": ["Drawing of randomly displaced supercells: 2 s on 4 vCPUs (AMD EPYC).", "r²SCAN single point, 182 runs: from 7 s (24 atoms, 45 k-points) to 33 s (40 atoms, 72 k-points) on 16 vCPUs, summing to 50 min.", "phono3py and FourPhonon, phonon Boltzmann transport with three-phonon scattering and randomly sampled four-phonon processes, after a fit of force constants to given forces (8 atoms, 1,430 three-phonon q-points): 5.6 min on 16 vCPUs (Intel Xeon).", "Together these used 15 vCPU-hours."]}}